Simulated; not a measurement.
{"formula": "In4AsP3", "space_group": "Amm2", "property": "point defect", "of": {"defect": "In vacancy", "site": ["In", "2a", 0, 0, 0]}, "method": {"name": "HSE06 supercell at one k-point, with the atoms held where r²SCAN+rVV10 left them after a search in PBEsol, and corrected for its size", "program": "VASP 6.6.1, with our DFT code for the band gap and the permittivities, and pydefect 0.10.1 for the correction", "known_error": "This sort of defect wasn't checked systematically, but donors' levels deeper than 0.1 eV were 0.3 eV from measured ones on average, and anion vacancies' 0.5 eV."}, "notes": ["Charges from +1 to −3 were calculated, in a supercell of 48 atoms whose images lie 11.1 Å apart. There, at one mean-value k-point, away from Γ, VASP relaxed 20 defect structures with PBEsol, and then, with r²SCAN+rVV10, the best at each charge that the defect held. A relaxation stops, often at its first step in the second functional, once it is predicted to gain under 4 meV more in the first or 8 meV in the second, and that gain is counted. One that runs out of steps may have up to 50 meV left. The size correction (after Kumagai and Oba) uses a static permittivity of 13.1 to 13.2 by axis. Of three sites it is on the one that is lowest at a charge of −1, by 0.31 and 0.61 eV in PBEsol. Its other charges were started only there, and on another site its levels may differ."], "caution": "Some of these results are doubtful; see the notes after them.", "values": {"host_band_gap_eV": 1.1, "stable_charges": [1, -3], "further_charges_may_be_stable": true, "transition_levels": [{"charges": "+1/-3", "above_valence_band_eV": 0.96, "below_conduction_band_eV": 0.14}]}, "structure": {"cell": {"a": 4.195, "b": 8.392, "c": 11.87}, "sites": [["In", "2a", 0, 0, 0], ["In", "2a", 0, 0, 0.4955], ["In", "4e", 0.5, 0.2456, 0.2438], ["As", "2b", 0.5, 0, 0.8704], ["P", "2b", 0.5, 0, 0.371], ["P", "4d", 0, 0.2493, 0.6208]], "relaxed_in": "r²SCAN+rVV10", "starting_structure": "a calculated one from the Materials Project"}, "ground_state": {"method": "r²SCAN+rVV10", "program": "our DFT code", "energy_above_hull_meV_per_atom": 4, "magnetic_order": "none"}, "notes_on_the_results": {"notes": ["VASP then ran HSE06 on five of the defect's structures and on the perfect cell, with the atoms held. Those are the states that were stable in r²SCAN or might become so, and the hybrid hasn't tested any other charge. The valence-band top is the perfect cell's highest level, moved by r²SCAN's step from its k-point to the true top, and the gap of 1.1 eV is HSE06's by our DFT code.", "As the Fermi level rises through the gap, the defect's charge seems to go from +1 to −3. (+1/−3) lies 0.96 eV above the valence-band top and 0.14 eV below the conduction-band bottom. It takes more than one electron at once (negative U), and there the charge 0 lies 0.13 eV higher by a hydrogen-like estimate, −1 lies 0.32 eV higher and −2 lies 0.03 eV higher.", "Counting from the valence-band top, the study from r²SCAN+rVV10's energies, in the same gap, has (+1/−3) at 0.87 eV.", "At a charge of −3, its 2 nearest P (at first 2.55 Å away) move about 0.3 Å inwards, and its 2 nearest As (at first 2.60 Å away) move about 0.45 Å inwards. At a charge of +1, one As atom nearby moves 2.5 Å, into the empty site, and then has 2 P at 2.40 Å and 1 As at 2.51 Å.", "That near the conduction-band bottom, and at so high a charge, (+1/−3) may not lie in the gap at all, given the error of the correction for the cell's size.", "At a charge of +1 it has in effect become As on In's site beside a vacancy of As. No barrier to that change was calculated, so a plain vacancy may persist, with other levels. Only the nearest neighbours are listed, so longer bonds may be left out.", "The study in r²SCAN has these doubts, which the hybrid hasn't tested. A separate search, for the crystal's doping limits, found this defect lower, with a formation energy at the valence-band top of 1.59 eV at a charge of +3, though perhaps on another site. So a stable charge or a level may be missing or wrong here.", "The remaining notes are on the crystal's structure and ground state.", "At its size, the gap in r²SCAN+rVV10 is typically 20 to 40% too narrow, by our tests, and can be under half the real one."]}, "run_times": {"this_property": ["Our DFT code, r²SCAN single point, 2 runs (8 atoms): 9 s (54 k-points) and 14 s (225 k-points) on 4 vCPUs (AMD EPYC).", "Our DFT code, r²SCAN single point with band energies (8 atoms, 120 k-points, bands at 124 k-points): 11 s on 16 vCPUs (AMD EPYC).", "Our DFT code, r²SCAN single point with band energies, 2 runs (8 atoms, bands at 4 k-points): 7 s (96 k-points) and 10 s (120 k-points) on 4 vCPUs (AMD EPYC).", "Our DFT code, HSE06 single point with band energies (8 atoms, 105 k-points, bands at 1 k-point): 61 s on 16 vCPUs (AMD EPYC).", "Our DFT code, r²SCAN DFPT Γ-point phonons, permittivity and Born charges with their ground state (8 atoms, 225 k-points, further k-points of its own for the field's response): 78 s on 16 vCPUs (AMD EPYC).", "pydefect, finite-size charge corrections, 25 runs: 2 to 3 s each on 4 vCPUs, summing to 57 s.", "Its runs, timed or not, include those on the perfect crystal, and the semilocal search for the defect's structures."]}}